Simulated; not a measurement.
{"formula": "TiNb3Ga2", "space_group": "Cmmm", "property": "orbital make-up of the electronic states", "method": {"name": "r²SCAN, with Löwdin's projections of the states", "program": "our DFT code", "known_error": "In our tests on 61 crystals, our DFT code and VASP agreed within 0.05 eV on a centre and 1 point on a share nine times in ten, but another choice of orbitals often changes a share by 10 to 60% of itself, and typically moves a centre by 0.1 eV, or by 0.3 for an early metal's d and 0.7 for a metal's p."}, "notes": ["Our DFT code projects the states on free atoms' orbitals, made orthogonal by Löwdin's method, and our own script averages over energy, so counts and shares are approximate.", "A shell's centre is the mean energy of the middle 80% of its filled states, over all its element's atoms, and its marks are the means around their 10% and 90% points. Its count includes its share of the bonds, so a formally empty shell has one too.", "Energies are from the Fermi level, and states are counted down to −17 eV. A shell may have gaps between its marks, so its centre is a mean and needn't be a level. Weight in a distant band can pull a mark far out, and the centre too.", "Densities of states are of both spins, and are converged to about 5%, except beside narrow peaks and in dips. Those at the Fermi level are averaged over about 0.1 eV, so beside a steep edge they take in its tail.", "The rest of the states lies in shells that aren't named, such as most elements' outer s, or in no orbital, as between the atoms. Most metals' empty p shells aren't projected on, so their neighbours' counts and shares take in part of that weight."], "values": {"filled_shells": {"Ti 3d": {"electrons_per_atom": 2.8, "centre_eV": -1.31, "lower_mark_eV": -3.6, "upper_mark_eV": -0.2}, "Nb 4d": {"electrons_per_atom": 4.3, "centre_eV": -1.92, "lower_mark_eV": -4.6, "upper_mark_eV": -0.5}, "Ga 4s": {"electrons_per_atom": 1.0, "centre_eV": -6.98, "lower_mark_eV": -8.5, "upper_mark_eV": -4.1}, "Ga 4p": {"electrons_per_atom": 2.3, "centre_eV": -2.73, "lower_mark_eV": -5.6, "upper_mark_eV": -0.8}}, "states_at_the_fermi_level_per_eV_per_atom": 0.63, "mean_states_per_eV_per_atom_in_ranges_from_the_fermi_level": {"−1.5 to 0 eV": 0.92, "−0.3 to 0 eV": 0.78, "0 to 0.3 eV": 0.49, "0 to 1.5 eV": 0.59}, "shares_at_the_fermi_level_percent": {"Nb 4d": 53, "Ti 3d": 30, "Ga 4p": 11, "Ga 4s": 1, "the rest": 6}, "states_at_the_fermi_level_per_eV_per_atom_of_its_element": {"Ti 3d": 1.13, "Nb 4d": 0.67, "Ga 4s": 0.014, "Ga 4p": 0.2}}, "structure": {"cell": {"a": 3.759, "b": 13.211, "c": 4.025}, "sites": [["Ti", "2a", 0, 0, 0], ["Nb", "2c", 0.5, 0, 0.5], ["Nb", "4j", 0, 0.17, 0.5], ["Ga", "4i", 0, 0.341, 0]], "relaxed_in": "r²SCAN", "starting_structure": "a calculated one from the Alexandria database"}, "ground_state": {"method": "r²SCAN", "program": "our DFT code", "energy_above_hull_meV_per_atom": 113, "magnetic_order": "none"}, "notes_on_the_results": {"notes": ["Within 1.5 eV of the Fermi level the density of states, per eV and atom and averaged over about 0.1 eV, is highest (1.08) at −1.00 eV. Within 1.5 eV of the Fermi level it is lowest (0.46) at +0.25 eV."]}, "run_times": {"this_property": ["Our DFT code, r²SCAN single point with density of states (6 atoms, 900 k-points, 5,184-point k-mesh for the density of states): 21 s on 16 vCPUs (Intel Xeon)."]}}